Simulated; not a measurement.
{"formula": "Na4FeO4", "space_group": "P-1", "property": "refractive index and optical absorption", "method": {"name": "r²SCAN by independent particles, moved to HSE06's gap, without excitons, local fields, phonons or spin–orbit coupling", "program": "dft", "known_error": "We have no test on magnets, and in our tests on 54 other crystals with direct gaps over 1.2 eV, it missed the refractive index measured below the gap by 3% on average."}, "notes": ["The onsets share the error of HSE06's gap. In our tests on 44 magnetic insulators of 3d metals, HSE06 missed the measured gap, mostly an edge of absorption, by 0.7 eV on average, and was usually too wide.", "The remaining notes are on the crystal's structure and ground state.", "r²SCAN can choose the wrong magnetic order, or give one to a crystal that really has none."], "caution": "Some of these results are doubtful; see the notes after them.", "values": {"refractive_index_at_long_wavelengths": 1.81, "electronic_permittivity": 3.27, "refractive_index_at_589_nm": 1.92, "refractive_index_at_589_nm_by_polarisation": {"at 6° from c": 1.73, "at 32° from b": 1.97, "at 48° from a": 2.06}, "birefringence_at_long_wavelengths": 0.211, "birefringence_at_589_nm": 0.33, "abbe_number": null, "onset_of_direct_absorption_at_1_per_μm_eV": 2.49, "onset_above_band_gap_eV": 0.02, "onset_of_direct_absorption_at_10_per_μm_eV": 2.88, "direct_absorption_at_589_nm_per_μm": 0, "efficiency_of_an_ideal_solar_cell_0.5_μm_thick_by_direct_absorption_percent": 11.3}, "structure": {"cell": {"a": 5.715, "b": 5.725, "c": 8.113, "alpha": 72.37, "beta": 88.15, "gamma": 69.59}, "sites": [["Na", "2i", 0.2088, 0.0972, 0.3653], ["Na", "2i", 0.2277, 0.7529, 0.1638], ["Na", "2i", 0.2635, 0.2991, 0.9821], ["Na", "2i", 0.2771, 0.4528, 0.5672], ["Fe", "2i", 0.2793, 0.9093, 0.7479], ["O", "2i", 0.0306, 0.1885, 0.6157], ["O", "2i", 0.0971, 0.7459, 0.8898], ["O", "2i", 0.4736, 0.068, 0.7981], ["O", "2i", 0.4944, 0.3375, 0.3243]], "relaxed_in": "r²SCAN", "starting_structure": "a measured one from the Crystallography Open Database"}, "ground_state": {"method": "r²SCAN", "program": "dft", "energy_above_hull_meV_per_atom": 0, "magnetic_order": "antiferromagnetic"}, "notes_on_the_results": {"notes": ["Every transition is moved up by 1.36 eV, which makes the least direct gap 2.49 eV, as in HSE06. The band gap in HSE06 is 2.46 eV, and without phonons nothing is absorbed between the two.", "The transition across r²SCAN's least direct gap is weak: its Kane energy 2|p|²/m is 0.12 eV, as a mean over polarisations. No transition at that point up to 3.0 eV higher has a mean Kane energy of 1 eV.", "Some polarisation reaches 1 per μm at 2.49 eV, and at 2.83 eV all of them do, a spread of 0.35 eV.", "Up to 9 eV, the mean ε₂, smoothed, has 7 peaks, of which the lowest in energy and the most prominent are 0.94 at 2.9 eV, 3.2 at 5.9 eV, 3.1 at 6.6 eV and 3.4 at 7.5 eV.", "The mean index rises by 0.0741 from 656 to 486 nm, for an Abbe number of 12.5, which doesn't count, since the crystal absorbs at or near those wavelengths.", "The mean indices, the absorption, its onsets and the efficiency are from n and k averaged over the three principal polarisations, whose permittivities are the eigenvalues of the complex tensor. The electronic permittivity is the mean of those eigenvalues in the static limit, and so needn't be the mean index squared.", "Sunlight (AM1.5G) offers 6.7 mA/cm² above the band gap of 2.46 eV, of which a film 500 nm thick on a mirror, with no reflection at its front, absorbs 5.7. With only the radiative loss of a perfect absorber with that gap, a film's efficiency would be 11.3%. That is as uncertain as the absorption near the edge.", "The shift exceeds the gap that it corrects, so the strength of the absorption near the edge is uncertain. Where that absorption is strong, the index is uncertain too, even at long wavelengths. In a magnet one shift for all transitions is crude, and those within an ion's own shell, which colour many such crystals, are missing.", "The remaining notes are on the crystal's structure and ground state.", "Without a U, the gap in r²SCAN of a compound with moments on an open d shell can be several times too narrow."]}, "run_times": {"this_property": ["HSE06 single point with band energies (36 atoms, 18 k-points, bands at 2 k-points, spin-polarised): 14 min on 16 vCPUs (Intel Xeon).", "r²SCAN single point with independent-particle optics, 2 runs (36 atoms, 96 k-points, spin-polarised): 94 s (1 k-point for the optics, 66 empty bands) and 66 min (123 empty bands) on 16 vCPUs (AMD EPYC).", "Together these used 22 vCPU-hours."]}}